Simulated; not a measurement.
{"formula": "Tl2Pb2NpO6", "space_group": "C2/m", "property": "band gap", "method": {"name": "HSE06, without phonons or spin–orbit coupling", "program": "dft", "known_error": "We have no test on such magnets, and in our tests on four magnetic dioxides of actinides HSE06 missed the measured gap by 0.3 eV on average."}, "notes": ["Spin–orbit coupling, which is left out, splits a partly filled f shell, and may change this gap markedly.", "The remaining notes are on the crystal's structure and ground state.", "A partly filled 5f shell has several states in r²SCAN, and a calculation can end in one that is up to 0.1 eV per atom above the lowest, with another gap and another ranking of the magnetic orders.", "The ground state's moments on neptunium are the spins alone, without the orbital moments that spin–orbit coupling brings. The real moments on neptunium, and their order, may be quite different, or they may vanish.", "r²SCAN puts the filled 5f levels of neptunium too high and the empty ones too low, so the real gap may be much wider than r²SCAN's, as it was by 1.5 to 2 eV in our tests of three dioxides.", "r²SCAN can choose the wrong magnetic order, or give one to a crystal that really has none."], "caution": "The crystal's structure or ground state is in some doubt; see the notes after the results.", "values": {"band_gap_eV": 2.86, "gap_type": "direct", "valence_top_at": "Γ", "conduction_bottom_at": "Γ", "least_direct_gap_eV": 2.86, "band_gap_with_spin_orbit_eV": null}, "structure": {"cell": {"a": 6.695, "b": 10.413, "c": 6.594, "beta": 104.44}, "sites": [["Tl", "4g", 0, 0.1773, 0], ["Pb", "4h", 0, 0.3309, 0.5], ["Np", "2c", 0, 0, 0.5], ["O", "4i", 0.1594, 0, 0.2811], ["O", "8j", 0.1864, 0.1521, 0.6592]], "relaxed_in": "r²SCAN", "starting_structure": "a calculated one from the Alexandria database"}, "ground_state": {"method": "r²SCAN", "program": "dft", "energy_above_hull_meV_per_atom": 68, "band_gap_eV": 1.95, "band_gap_with_spin_orbit_eV": 1.67, "magnetic_order": "ferromagnetic", "kind_of_order_is_decided_in_this_method": false}, "notes_on_the_results": {"notes": ["Both edges belong to the majority spin.", "HSE06 with spin–orbit coupling isn't set up here for magnets. The change that the coupling makes in r²SCAN would leave a gap of 2.58 eV, but what it does to this partly filled shell there needn't hold in HSE06.", "The remaining notes are on the crystal's structure and ground state.", "The magnetic order is undecided, since the lowest states are too close to rank with confidence.", "The gap depends on the order: in r²SCAN and on the same k-points, another state, with opposed spins and no net moment, has a gap that is 0.09 eV wider."]}, "run_times": {"this_property": ["HSE06 single point with band energies, 2 runs (11 atoms, 30 k-points, bands at 6 k-points, spin-polarised): 89 s to 4.3 min each on 16 vCPUs.", "PBEsol+U single point, 2 runs (11 atoms, 18 k-points, spin-polarised): 16 to 19 s each on 4 vCPUs (Intel Xeon).", "PBEsol+U search for the lowest filling of the orbitals (11 atoms, 18 k-points, spin-polarised, light settings): 2.9 min on 4 vCPUs (Intel Xeon).", "Together these used 1.8 vCPU-hours."]}}